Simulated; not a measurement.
{"reaction": "[As(HPO₄)(OH)₄]⁻ + H₃PO₄ ⇌ [As(H₂PO₄)₂(OH)₄]⁻", "what": "Exchange of hydroxide, oxide or water for H₃PO₄, to give As(V) with 2 × phosphate, at a net charge of −1", "ligand": {"name": "phosphate", "as_a_neutral_molecule": "H₃PO₄", "SMILES_without_its_movable_protons,_and_with_its_donors_numbered": "[O-:1]P([O-:2])([O-:3])=[O:4]"}, "about": "An equilibrium in water at 25 °C and infinite dilution, of the sort that decides what wet etches, cleans and polishes dissolve and keep in solution. A complex here has one central atom, and is given in its lowest form found, with whatever number of bound waters that has. Ions and ligands are crossed to fill series, so many of these species would really precipitate, polymerise or react further, or form too slowly to be seen, and none of that is considered.", "series": ["Exchange of hydroxide, oxide or water for H₃PO₄, to give M(V) with 2 × phosphate, at a net charge of −1", "Exchange of hydroxide, oxide or water for L, with a charge of 0, to give As(V) with 2 × L, at a net charge of −1", "Exchange of hydroxide, oxide or water for H₃PO₄, to give As(V) with n × phosphate, at a net charge of −1", "Exchange of hydroxide, oxide or water for H₃PO₄, to give As(V) with 2 × phosphate, at a net charge of q"], "method": {"solvent": "There are two models of the water, both inside a continuum. The fuller one gives each solute 12 explicit outer waters, beyond any that are bound to its centre. The other has no outer waters. The continuum has no hydrogen bonds, and hydrates small or highly charged ions too weakly, so without outer waters a reaction that neutralises charge is often too favourable by many powers of ten.", "structures": "The learned potential OrbMol-v2, with a cheap continuum and corrections from DFT, searched the number of bound waters, the donors, the protons' places, the shape and the conformation. The lowest forms were then relaxed in B3LYP-D4 by PySCF, in C-PCM water with SMD's radii, with def2-SVP on H to F, def2-TZVP on heavier atoms (less the main groups' f functions), and diffuse functions on N, chalcogens and halogens. They were ranked by their free energy in ωB97M-V, the main method, less 8 kJ/mol for each bound water, which is our estimate of its gain from outer waters. The lowest was given outer waters, as were any close second and any likely form with one or two more bound waters, which may last only among outer ones. The lowest of those was then taken, by that method and the potential's vibrations, or by DFT's own where those were in doubt. It's used in every method. The model with no outer waters uses the form from which that cluster was begun, which needn't be its own lowest. Except under its clusters, a species is described below as it is with no outer waters.", "outer_waters": "The learned potential searched about 250 arrangements of the outer waters on that form, and B3LYP-D4 relaxed the whole of the likeliest cluster in which the solute keeps its protons and ligands. Its vibrations are from one-sided differences of DFT's forces, less the potential's estimate of their anharmonic error. A solute X has the chemical potential of X(H₂O)₁₂, less that of (H₂O)₁₂ at a twelfth of the liquid's concentration. One minimum so stands for the liquid's many arrangements. Bound waters may come off as it relaxes, which leaves more than 12 outer ones, and those further ones are subtracted at water's own chemical potential. The solute's conformation isn't searched again among the waters, so it may keep an inner hydrogen bond that they would really open. A free ligand, or an ion with only water's ligands, usually has the mean of two or three independent searches. Any CCSD(T) value with outer waters is ωB97M-V's, plus what CCSD(T) changes in the reaction without them, in which each proton is for this counted as H₃O⁺ less H₂O. There is none if a species has another form among the waters.", "free_energies": "All methods share the terms for nuclear motion: a rigid rotor with B3LYP-D4's unscaled harmonic vibrations, from differences of its forces, with Grimme's free-rotor entropy for modes under about 100 cm⁻¹. Small imaginary wavenumbers, which waters' nearly free turns often give, count as real. The terms include the spin's multiplicity and the symmetry number, which for a complex and its clusters is that of its donors on the nearest ideal polyhedron, halved if it's chiral and its ligand isn't. A linear complex has the whole molecule's, if that is larger. Other forms, conformers and orbital degeneracy aren't counted. Solutes are at 1 mol/L, and water is the pure liquid.", "energies": "Final energies are single points by PySCF, in the def2-TZVPD basis with density fitting, in SMD's continuum of water at 25 °C, with SMD18's radii for Br and I and at least 2 Å for each metal. Elements past Kr have def2's scalar-relativistic core potentials, and there is no other relativity, no spin–orbit coupling and no counterpoise correction. The second continuum is C-PCM, with 1.2 times the van der Waals radii (1.32 Å for H, and at least 2.4 Å for metals) and no surface tensions. The values in a vacuum are on the same structures. There most ions with two or more negative charges don't bind their last electrons, which only the basis holds in.", "water": "With outer waters, a water molecule's chemical potential is the step from (H₂O)₁₂ to (H₂O)₁₃, by the means of about 16 searches of each. Without them, it's that of one molecule in the continuum, at 55.34 mol/L.", "properties": "Charges, spins and Wiberg's bond orders are of ωB97M-V's orbitals in SMD, in intrinsic atomic orbitals that are built on the free atoms' Hartree–Fock orbitals. The frontier levels are that calculation's too, where the lowest empty one is often a diffuse state, and the dipole is about the centre of mass.", "tests": "Of 464 species that were searched again with twice the starts, 13 came out over 14 kJ/mol lower with outer waters, which is 2.5 powers of ten in a constant, and 13 as much higher. The largest fall was 25 kJ/mol. Of 925 searches of outer waters on ions that had several, 1 ended over 25 kJ/mol above their middle one, or the lower of two. Such a stray is left out, but wouldn't be noticed in a complex with a ligand, which nearly always has only one. In 189 reactions with no outer waters, ωB97M-V/def2-QZVPPD was 2.9 kJ/mol from the main method on average (4.2% of their free energies' mean size). In 189 reactions with no outer waters, ωB97M-V by Psi4 was 0.9 kJ/mol from the main method on average (1.3% of their free energies' mean size).", "runs": "The runs below include those on rival forms, whose warnings needn't apply to the forms that are used."}, "results": [{"model": "with 12 outer waters", "equation": "[As(HPO₄)(OH)₄]⁻ + H₃PO₄ ⇌ [As(H₂PO₄)₂(OH)₄]⁻", "known_error": "We found too few measured constants of this sort to check it. As a rough guide, this is the check of our binding constants. Against 553 binding constants that were measured, or follow from measured constants, ωB97M-V's values with 12 outer waters were 2.5 powers of ten off on average (50% of their mean size), with a mean error of +1.8.", "scatter": "Independent searches of one solute's outer waters scatter by about 6 kJ/mol, which here is a standard deviation of about 1.5 in the value.", "log₁₀ K of exchange": {"ωB97M-V": -4.3, "PBE0-D3(BJ)": -5.5, "r²SCAN-D4": -5.0}, "agreement": "The 3 methods agree in sign, and span 1.2, or 28% of ωB97M-V's value. They share the structures and the model of the water, whose errors aren't in that spread."}, {"model": "with no outer waters", "equation": "[As(HPO₄)(OH)₄]⁻ + H₃PO₄ ⇌ [As(H₂PO₄)₂(OH)₄]⁻", "known_error": "We found too few measured constants of this sort to check it. As a rough guide, this is the check of our binding constants. Against 553 binding constants that were measured, or follow from measured constants, ωB97M-V's values with no outer waters were 9.3 powers of ten off on average (185% of their mean size), with a mean error of +9.3.", "log₁₀ K of exchange": {"ωB97M-V": 0.9, "PBE0-D3(BJ)": 1.1, "r²SCAN-D4": 2.1, "LC-ωPBE-D3(BJ)": 1.0}, "agreement": "The 4 methods agree in sign, and span 1.2. They share the structures and the model of the water, whose errors aren't in that spread.", "in_another_continuum": {"ωB97M-V in C-PCM": 4.5}}], "free_energy's_parts_kJ_per_mol": {"ωB97M-V energy in a vacuum": -157.1, "ωB97M-V SMD solvation": 98.9, "B3LYP-D4 nuclear motion, with spin and symmetry": 52.7, "total with no outer waters": -5.4, "ωB97M-V change to the model with outer waters": 29.8, "total with 12 outer waters": 24.4}, "species": [{"species": "[As(HPO₄)(OH)₄]⁻", "spin": "singlet", "coordination_number": 5, "shape": "trigonal bipyramidal", "opposite_each_other": ["OH and phosphoryl O of HPO₄"], "bonds_to_the_centre": [{"donor": "phosphoryl O of HPO₄", "B3LYP-D4_lengths_Å": [1.883], "ωB97M-V_bond_orders": [0.54]}, {"donor": "OH", "B3LYP-D4_lengths_Å": [1.74, 1.765, 1.766, 1.811], "ωB97M-V_bond_orders": [0.82, 0.76, 0.76, 0.67]}], "ωB97M-V_charges_e": {"As": 2.16, "HPO₄": -1.44, "OH, on average": -0.43}, "the_ligands'_movable_protons_are_on": {"phosphoryl O": 1}, "most_positive_proton": {"on": "O", "ωB97M-V_charge_e": 0.425, "B3LYP-D4_bond_length_Å": 0.972}, "ωB97M-V_levels_eV": {"highest filled": -10.3, "lowest empty": 0.549}, "ωB97M-V_dipole_D": 12.97, "ωB97M-V_SMD_solvation_energy_kJ_per_mol": -330.3, "B3LYP-D4_zero_point_energy_kJ_per_mol": 222.6, "symmetry_number": 3, "searched": {"relaxations by the learned potential": 660, "constitutions ranked by DFT": 62, "forms that DFT began to relax": 14}, "other_forms": [{"form": "[AsO(HPO₄)(OH)₂]⁻", "spin": "singlet", "shape": "tetrahedral", "donors": {"phosphoryl O of HPO₄": 1, "OH": 2, "O": 1}, "the_ligands'_movable_protons_are_on": {"phosphoryl O": 1}, "free_energy_above_it_with_no_outer_waters_kJ_per_mol": {"ωB97M-V": -3.7, "PBE0-D3(BJ)": -5.3, "r²SCAN-D4": 1.3, "LC-ωPBE-D3(BJ)": -4.7}}, {"form": "[AsO(H₂PO₄)(OH)₃]⁻", "spin": "singlet", "shape": "trigonal bipyramidal", "donors": {"phosphoryl O of H₂PO₄": 1, "OH": 3, "O": 1}, "the_ligands'_movable_protons_are_on": {"phosphoryl O": 2}, "free_energy_above_it_with_no_outer_waters_kJ_per_mol": {"ωB97M-V": 9.5, "PBE0-D3(BJ)": 9.3, "r²SCAN-D4": 8.5, "LC-ωPBE-D3(BJ)": 11.8}}], "forms_compared_with_outer_waters": {"about": "Each is from its own search, and as DFT left it. Their free energies are by ωB97M-V and the learned potential's vibrations, and are unsure by about 10 kJ/mol. ", "forms": [{"form": "[As(HPO₄)(OH)₄]⁻", "spin": "singlet", "shape": "trigonal bipyramidal", "donors": {"phosphoryl O of HPO₄": 1, "OH": 4}, "the_ligands'_movable_protons_are_on": {"phosphoryl O": 1}, "free_energy_kJ_per_mol": 0}, {"form": "[AsO(HPO₄)(OH)₂]⁻", "spin": "singlet", "shape": "tetrahedral", "donors": {"phosphoryl O of HPO₄": 1, "OH": 2, "O": 1}, "the_ligands'_movable_protons_are_on": {"phosphoryl O": 1}, "free_energy_kJ_per_mol": 1}]}, "its_clusters_with_outer_waters": [{"hydrogen_bonds_given_to_the_outer_waters": 4, "hydrogen_bonds_taken_from_them": 8, "ωB97M-V_charge_on_them_e": -0.16, "B3LYP-D4_bonds_to_the_centre_Å": {"phosphoryl O of HPO₄": [1.889], "OH": [1.748, 1.751, 1.76, 1.813]}, "ωB97M-V_chemical_potential_less_that_with_no_outer_waters_kJ_per_mol": -12.2}]}, {"species": "H₃PO₄", "spin": "singlet", "the_ligands'_movable_protons_are_on": {"phosphoryl O": 3}, "most_positive_proton": {"on": "O", "ωB97M-V_charge_e": 0.447, "B3LYP-D4_bond_length_Å": 0.974}, "ωB97M-V_most_negative_donor's_charge_e": -1.07, "ωB97M-V_levels_eV": {"highest filled": -11.411, "lowest empty": 0.732}, "ωB97M-V_dipole_D": 5.22, "ωB97M-V_SMD_solvation_energy_kJ_per_mol": -77.8, "B3LYP-D4_zero_point_energy_kJ_per_mol": 125.3, "symmetry_number": 1, "searched": {"relaxations by the learned potential": 176, "constitutions ranked by DFT": 1, "forms that DFT began to relax": 5}, "its_clusters_with_outer_waters": [{"hydrogen_bonds_given_to_the_outer_waters": 3, "hydrogen_bonds_taken_from_them": 3, "ωB97M-V_charge_on_them_e": 0.23, "ωB97M-V_chemical_potential_less_that_with_no_outer_waters_kJ_per_mol": -22.8}, {"hydrogen_bonds_given_to_the_outer_waters": 3, "hydrogen_bonds_taken_from_them": 5, "ωB97M-V_charge_on_them_e": 0.2, "ωB97M-V_chemical_potential_less_that_with_no_outer_waters_kJ_per_mol": -31.6}, {"hydrogen_bonds_given_to_the_outer_waters": 3, "hydrogen_bonds_taken_from_them": 4, "ωB97M-V_charge_on_them_e": 0.23, "ωB97M-V_chemical_potential_less_that_with_no_outer_waters_kJ_per_mol": -32.0}]}, {"species": "[As(H₂PO₄)₂(OH)₄]⁻", "spin": "singlet", "coordination_number": 6, "shape": "octahedral", "opposite_each_other": ["OH and OH", "OH and phosphoryl O of H₂PO₄", "OH and phosphoryl O of H₂PO₄"], "bonds_to_the_centre": [{"donor": "phosphoryl O of H₂PO₄", "B3LYP-D4_lengths_Å": [1.87, 1.943], "ωB97M-V_bond_orders": [0.53, 0.46]}, {"donor": "OH", "B3LYP-D4_lengths_Å": [1.805, 1.81, 1.839, 1.854], "ωB97M-V_bond_orders": [0.67, 0.67, 0.63, 0.61]}], "ωB97M-V_charges_e": {"As": 2.11, "H₂PO₄, on average": -0.69, "OH, on average": -0.43}, "the_ligands'_movable_protons_are_on": {"phosphoryl O": 4}, "most_positive_proton": {"on": "O", "ωB97M-V_charge_e": 0.443, "B3LYP-D4_bond_length_Å": 0.973}, "ωB97M-V_levels_eV": {"highest filled": -10.744, "lowest empty": 0.482}, "ωB97M-V_dipole_D": 16.75, "ωB97M-V_SMD_solvation_energy_kJ_per_mol": -309.1, "B3LYP-D4_zero_point_energy_kJ_per_mol": 350.6, "symmetry_number": 2, "searched": {"relaxations by the learned potential": 308, "constitutions ranked by DFT": 32, "forms that DFT began to relax": 9}, "other_forms": [{"form": "[AsO(HPO₄)(H₂PO₄)(OH)]⁻", "spin": "singlet", "shape": "tetrahedral", "donors": {"phosphoryl O of HPO₄": 1, "phosphoryl O of H₂PO₄": 1, "O": 1, "OH": 1}, "the_ligands'_movable_protons_are_on": {"phosphoryl O": 3}, "free_energy_above_it_with_no_outer_waters_kJ_per_mol": {"ωB97M-V": 3.1, "PBE0-D3(BJ)": -2.1, "r²SCAN-D4": 11.1, "LC-ωPBE-D3(BJ)": -1.1}}, {"form": "[As(HPO₄)(H₂PO₄)(OH)₃]⁻", "spin": "singlet", "shape": "trigonal bipyramidal", "donors": {"phosphoryl O of H₂PO₄": 1, "phosphoryl O of HPO₄": 1, "OH": 3}, "the_ligands'_movable_protons_are_on": {"phosphoryl O": 3}, "free_energy_above_it_with_no_outer_waters_kJ_per_mol": {"ωB97M-V": 15.6, "PBE0-D3(BJ)": 14.2, "r²SCAN-D4": 21.8, "LC-ωPBE-D3(BJ)": 13.7}}], "B3LYP-D4_harmonic_wavenumbers_cm⁻¹": "42 46 75 84 125 142 152 171 203 214 218 232 242 250 266 279 294 303 325 335 351 366 384 392 412 415 473 479 492 507 524 540 559 577 610 623 673 823 860 876 881 919 934 939 967 1012 1021 1027 1037 1069 1153 1168 1228 1258 1293 2788 2882 3293 3747 3757 3766 3769 3771", "B3LYP-D4_atoms_Å": "As 0.000 0.000 0.000; O 0.024 -1.748 0.848; P 1.173 -2.564 1.490; O 2.446 -2.376 0.593; O 1.404 -2.264 2.935; O 0.824 -4.097 1.276; O 2.281 2.048 3.068; P 1.085 1.258 2.704; O 1.215 0.606 1.285; O -0.207 2.175 2.696; O 0.749 0.097 3.711; O -1.378 0.370 1.159; O 1.543 -0.490 -0.904; O -0.019 1.647 -0.739; O -1.083 -0.682 -1.280; H 2.273 -1.654 -0.101; H 0.281 -4.491 1.980; H -0.927 1.697 2.203; H 1.032 -0.840 3.429; H -2.167 0.585 0.634; H 1.270 -0.837 -1.770; H -0.554 1.620 -1.549; H -1.281 -1.609 -1.068", "its_clusters_with_outer_waters": [{"hydrogen_bonds_given_to_the_outer_waters": 5, "hydrogen_bonds_taken_from_them": 6, "ωB97M-V_charge_on_them_e": 0.04, "B3LYP-D4_bonds_to_the_centre_Å": {"phosphoryl O of H₂PO₄": [1.893, 1.904], "OH": [1.793, 1.825, 1.838, 1.84]}, "ωB97M-V_chemical_potential_less_that_with_no_outer_waters_kJ_per_mol": -11.2}], "the_first_cluster's_B3LYP-D4_atoms_Å": "As 0.000 0.000 0.000; O 0.283 -1.408 1.233; P 1.449 -2.299 1.736; O 2.668 -2.064 0.767; O 1.784 -2.030 3.166; O 0.989 -3.789 1.556; O 0.369 2.753 3.345; P 0.280 1.342 2.888; O 0.559 1.203 1.366; O -1.127 0.680 3.160; O 1.344 0.498 3.696; O -1.680 -0.034 0.744; O 1.781 -0.013 -0.464; O -0.392 1.441 -0.992; O -0.448 -1.171 -1.326; H 2.485 -1.241 0.192; H 0.331 -3.906 0.793; H -1.546 0.377 2.291; H 1.439 -0.492 3.510; H -2.331 0.466 0.177; H 1.848 -0.139 -1.443; H -0.221 1.307 -1.955; H -0.532 -2.093 -0.989; O 4.061 3.198 1.060; H 4.885 3.703 1.131; H 3.904 3.075 0.088; O 1.665 4.521 1.647; H 2.551 4.110 1.527; H 1.195 3.916 2.266; O -0.174 1.489 -3.747; H -0.269 2.472 -3.724; H -1.070 1.098 -3.775; O 0.864 3.826 -0.888; H 0.408 2.957 -0.775; H 1.066 4.146 0.027; O 3.337 2.887 -1.553; H 3.767 3.506 -2.162; H 2.429 3.258 -1.404; O -2.369 -0.128 -3.004; H -2.844 -0.815 -3.496; H -1.713 -0.605 -2.438; O -0.813 -3.759 -0.316; H -1.075 -4.518 -0.859; H -1.626 -3.453 0.173; O -2.745 -2.556 1.087; H -3.637 -2.534 0.709; H -2.391 -1.641 0.969; O -3.589 1.046 -0.826; H -3.540 2.009 -0.923; H -3.251 0.684 -1.680; O -0.142 4.231 -3.425; H 0.176 4.253 -2.492; H -1.002 4.678 -3.408; O 4.087 0.877 2.611; H 4.059 1.684 2.051; H 3.196 0.807 2.995; O 1.596 -0.585 -3.168; H 0.866 -1.090 -2.757; H 1.133 0.217 -3.492"}], "run_times": ["a search by a learned potential (OrbMol-v2, with a cheap continuum), with single points by B3LYP-D4 in C-PCM water in PySCF (18 atoms): 185 s on 16 vCPUs (Intel Xeon).", "relaxation of the likeliest forms by B3LYP-D4 in C-PCM water, in PySCF, 3 runs (18 atoms): 198 to 540 s each on 8 vCPUs (AMD EPYC, Intel Xeon).", "a search by a learned potential (OrbMol-v2, with a cheap continuum), with single points and forces by B3LYP-D4 in C-PCM water in PySCF, 3 runs (18 to 23 atoms): 275 to 727 s each on 16 vCPUs (AMD EPYC, Intel Xeon).", "a search by a learned potential (OrbMol-v2, with a cheap continuum), with single points by B3LYP-D4 in C-PCM water in PySCF, 2 runs (3 to 8 atoms): 18 to 64 s each on 8 vCPUs (AMD EPYC).", "relaxation of the likeliest forms by B3LYP-D4 in C-PCM water, in PySCF, 2 runs (3 to 8 atoms): 17 to 136 s each on 4 vCPUs (AMD EPYC).", "vibrations by B3LYP-D4 in C-PCM water, in PySCF, 2 runs (3 to 8 atoms): 5 to 113 s each on 4 vCPUs (AMD EPYC).", "def2-TZVPD single points in PySCF, in four functionals in SMD water, and in ωB97M-V also in C-PCM and a vacuum, 11 runs (3 to 18 atoms): 11 to 870 s each on 4 vCPUs (AMD EPYC, Intel Xeon).", "vibrations by B3LYP-D4 in C-PCM water, in PySCF, 6 runs (12 to 23 atoms): 128 to 1,088 s each on 16 vCPUs (AMD EPYC, Intel Xeon).", "a search for forms with more bound waters by a learned potential (OrbMol-v2, with a cheap continuum), with single points by B3LYP-D4 in C-PCM water in PySCF (18 atoms): 41 s on 8 vCPUs (AMD EPYC).", "a search of outer waters by a learned potential (OrbMol-v2, with a cheap continuum), 6 runs (44 to 59 atoms): 655 to 1,538 s each on 32 vCPUs (AMD EPYC).", "relaxation with outer waters by B3LYP-D4 in C-PCM water, in PySCF, 5 runs (44 to 51 atoms): 554 to 1,259 s each on 16 vCPUs (AMD EPYC, Intel Xeon).", "def2-TZVPD single points in PySCF, in three functionals in SMD water, 2 runs (51 to 59 atoms): 747 to 1,154 s each on 32 vCPUs (AMD EPYC).", "def2-TZVPD single points in PySCF, in three functionals in SMD water, 4 runs (44 to 48 atoms): 518 to 1,271 s each on 16 vCPUs (AMD EPYC, Intel Xeon).", "vibrations with outer waters by B3LYP-D4 in C-PCM water, in PySCF, 9 runs (44 to 59 atoms): 1,465 to 3,820 s each on 32 vCPUs (AMD EPYC, Intel Xeon).", "relaxation of the likeliest forms by B3LYP-D4 in C-PCM water, in PySCF (23 atoms): 770 s on 16 vCPUs (AMD EPYC).", "def2-TZVPD single points in PySCF, in four functionals in SMD water, and in ωB97M-V also in C-PCM and a vacuum, 3 runs (20 to 23 atoms): 565 to 747 s each on 8 vCPUs (AMD EPYC).", "relaxation with outer waters by B3LYP-D4 in C-PCM water, in PySCF (59 atoms): 3,464 s on 32 vCPUs (AMD EPYC)."]}